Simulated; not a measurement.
{"formula": "RbTl2MoBr8", "space_group": "P2/m", "property": "orbital make-up of the electronic states", "method": {"name": "r²SCAN+U+rVV10 (U = 2.7 eV on Mo), with Löwdin's projections of the states", "program": "our DFT code", "known_error": "In our tests on eleven compounds of Cr to Ni, VASP's U, which acts on other orbitals than our DFT code's, gave the d states 1 to 9 points more of the valence edge, in one made the lowest empty state another band's, and moved the d states' centre up by up to 0.4 eV and the anion's p down by up to 0.6 in the five where those were compared, while another choice of orbitals often changes a share by 10 to 60% of itself."}, "notes": ["Our DFT code projects the states on free atoms' orbitals, made orthogonal by Löwdin's method, and our own script averages over energy, so counts and shares are approximate.", "A shell's centre is the mean energy of the middle 80% of its filled states, over all its element's atoms, and its marks are the means around their 10% and 90% points. Its count includes its share of the bonds, so a formally empty shell has one too.", "Energies are from the valence-band top, and states are counted down to −17 eV. A shell may have gaps between its marks, so its centre is a mean and needn't be a level. Weight in a distant band can pull a mark far out, and the centre too.", "The U lowers the filled states of the shell that it acts on and raises the empty ones, so these figures depend on its size.", "The shares of the highest filled and the lowest empty state are means over any states that are degenerate with them. Those within 0.3 eV can differ, since a flatter band nearby can outweigh that state.", "The rest of the states lies in shells that aren't named, such as most elements' outer s, or in no orbital, as between the atoms. Most metals' empty p shells aren't projected on, so their neighbours' counts and shares take in part of that weight.", "These states are calculated without spin–orbit coupling, which would split Br 4p, Rb 4p and Tl 6p.", "The remaining notes are on the crystal's structure and ground state.", "r²SCAN+U+rVV10 can choose the wrong magnetic order, or give one to a crystal that really has none."], "caution": "The crystal's structure or ground state is in some doubt; see the notes after the results.", "values": {"filled_shells": {"Rb 4p": {"electrons_per_atom": 6.0, "centre_eV": -10.13, "lower_mark_eV": -10.2, "upper_mark_eV": -10.1}, "Tl 6s": {"electrons_per_atom": 1.6, "centre_eV": -4.69, "lower_mark_eV": -6.2, "upper_mark_eV": -0.3}, "Tl 6p": {"electrons_per_atom": 1.1, "centre_eV": null, "lower_mark_eV": null, "upper_mark_eV": -1.9}, "Mo 4d": {"electrons_per_atom": 4.6, "centre_eV": -3.28, "lower_mark_eV": null, "upper_mark_eV": -1.1}, "Br 4p": {"electrons_per_atom": 5.3, "centre_eV": -2.46, "lower_mark_eV": -4.3, "upper_mark_eV": -1.3}}, "shares_within_0.3_eV_of_the_valence_band_top_percent": {"Br 4p": 63, "Tl 6s": 33, "Mo 4d": 2, "the rest": 2}, "shares_within_0.3_eV_of_the_conduction_band_bottom_percent": {"Br 4p": 61, "Tl 6s": 32, "Mo 4d": 5, "the rest": 2}, "shares_of_the_highest_filled_state_percent": {"Br 4p": 66, "Tl 6s": 32, "the rest": 2}, "shares_of_the_lowest_empty_state_percent": {"Br 4p": 58, "Tl 6s": 27, "Mo 4d": 10, "Tl 6p": 1, "the rest": 4}}, "structure": {"cell": {"a": 6.363, "b": 9.264, "c": 7.188, "beta": 111.86}, "sites": [["Rb", "1a", 0, 0, 0], ["Tl", "2k", 0, 0.2481, 0.5], ["Mo", "1b", 0, 0.5, 0], ["Br", "2m", 0.2966, 0, 0.6901], ["Br", "2n", 0.2437, 0.5, 0.7814], ["Br", "4o", 0.2584, 0.3032, 0.2341]], "relaxed_in": "r²SCAN+U+rVV10 (U = 2.7 eV on Mo)", "starting_structure": "a calculated one from the Alexandria database"}, "ground_state": {"method": "r²SCAN+U+rVV10", "program": "our DFT code", "energy_above_hull_meV_per_atom": 72, "magnetic_order": "antiferromagnetic", "kind_of_order_is_decided_in_this_method": false}, "notes_on_the_results": {"notes": ["Part of Tl 6p lies far down, among the s bands, which pull its lower mark down to −14.9 eV, and can pull its centre too, which comes out at −5.59 eV, so neither is given as a value.", "Part of Mo 4d lies far down, among the s bands, which pull its lower mark down to −6.1 eV, so that isn't given as a value.", "The highest energy at which Rb 4p holds most of the states is −10.06 eV, and the next band begins 3.95 eV above that.", "The remaining notes are on the crystal's structure and ground state.", "The electrons with a U may settle in several states, and this is the lowest that a search found in this cell.", "The gap in r²SCAN+U+rVV10 may be too narrow, but a U on Mo or W can also open a gap in a crystal that is really a metal."]}, "run_times": {"this_property": ["Our DFT code, r²SCAN+U+rVV10 single point with density of states (24 atoms, 75 k-points, 270-point k-mesh for the density of states, spin-polarised): 3.3 min on 16 vCPUs (Intel Xeon)."]}}